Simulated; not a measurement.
{"formula": "C26H28CoN2O10", "space_group": "P-1", "property": "magnetic ordering temperature, exchange couplings and magnons", "method": {"name": "r²SCAN+rVV10 fit to collinear orders' energies, with a classical Monte Carlo", "program": "The DFT code and UppASD 6.0.2", "known_error": "On insulators in our tests, it came within a quarter of the measured ordering temperature for 8 of 17, and was mostly too high."}, "notes": ["These values belong to the calculated collinear order, which may well not be the real one, and another order would have others.", "The couplings are from the energies of collinear orders, with the relaxed crystal held. 14 runs were made, in cells of up to 134 atoms. The k-meshes have 12 to 16 points.", "The model leaves out anisotropy, which can hold a collinear order against a small gain.", "The Curie–Weiss temperature is much rougher than an ordering temperature, and can have the wrong sign where couplings compete.", "A coupling's neighbours are the number of such pairs that an atom of its first site has, on average.", "With the same couplings, quantum spins S would have mean-field and Curie–Weiss temperatures (S + 1)/S times as large as these classical ones.", "The remaining notes are on the crystal's structure and ground state.", "Without a U, the gap in r²SCAN+rVV10 of a compound with moments on an open d shell can be several times too narrow.", "r²SCAN+rVV10 can choose the wrong magnetic order, or give one to a crystal that really has none."], "caution": "Some of these results are doubtful; see the notes after them.", "values": {"curie_temperature_K": null, "mean_field_temperature_K": null, "curie_weiss_temperature_K": -0.64, "model_keeps_the_order": false, "magnon_bandwidth_meV": null, "mean_spins_with_what_they_induce_μB": {"Co": 3.0}, "chief_couplings": [{"pair": "Co–Co", "distance_Å": 6.19, "neighbours": 2, "J_meV": -0.07}, {"pair": "Co–Co", "distance_Å": 6.87, "neighbours": 2, "J_meV": -0.03}, {"pair": "Co–Co", "distance_Å": 7.04, "neighbours": 2, "J_meV": 0.01}]}, "structure": {"cell": {"a": 6.194, "b": 6.866, "c": 15.363, "alpha": 98.64, "beta": 95.66, "gamma": 115}, "sites": [["N", "2i", 0.1808, 0.1291, 0.1326], ["H", "2i", 0.0003, 0.6336, 0.3078], ["H", "2i", 0.0557, 0.1349, 0.3408], ["H", "2i", 0.1375, 0.9479, 0.8194], ["H", "2i", 0.1047, 0.6784, 0.9364], ["H", "2i", 0.1477, 0.6782, 0.4682], ["H", "2i", 0.1537, 0.337, 0.9233], ["H", "2i", 0.1424, 0.181, 0.5884], ["H", "2i", 0.2702, 0.7869, 0.0314], ["H", "2i", 0.2641, 0.6954, 0.749], ["H", "2i", 0.3023, 0.5793, 0.5811], ["H", "2i", 0.299, 0.2339, 0.7505], ["H", "2i", 0.3803, 0.2867, 0.9318], ["H", "2i", 0.3838, 0.8651, 0.599], ["H", "2i", 0.483, 0.7819, 0.9031], ["Co", "1a", 0, 0, 0], ["C", "2i", 0.0563, 0.1099, 0.1999], ["C", "2i", 0.1639, 0.1546, 0.2887], ["C", "2i", 0.187, 0.6705, 0.3309], ["C", "2i", 0.2409, 0.6648, 0.1713], ["C", "2i", 0.2703, 0.6956, 0.4211], ["C", "2i", 0.3384, 0.6935, 0.2681], ["C", "2i", 0.3313, 0.2249, 0.6123], ["C", "2i", 0.4115, 0.2208, 0.309], ["C", "2i", 0.4211, 0.2033, 0.1527], ["C", "2i", 0.4186, 0.2519, 0.7021], ["C", "2i", 0.4558, 0.744, 0.5992], ["C", "2i", 0.4583, 0.7504, 0.7607], ["C", "2i", 0.4874, 0.2548, 0.5504], ["O", "2i", 0.0132, 0.5727, 0.1469], ["O", "2i", 0.199, 0.8209, 0.978], ["O", "2i", 0.2431, 0.28, 0.96], ["O", "2i", 0.3918, 0.7379, 0.1208], ["O", "2i", 0.3882, 0.2325, 0.4644]], "relaxed_in": "r²SCAN+rVV10", "starting_structure": "a measured one from the Crystallography Open Database"}, "ground_state": {"method": "r²SCAN+rVV10", "program": "dft", "energy_above_hull_meV_per_atom": 168, "magnetic_order": "ferromagnetic", "kind_of_order_is_decided_in_this_method": false}, "notes_on_the_results": {"notes": ["They are fitted to E = −Σ J e·e over pairs of unit vectors, so a positive J favours parallel spins. There are 4 couplings, out to 15.3 Å, which take in those of longer bonds. Of the couplings, 1 is too small to tell from none, and taken as none. The fit misses the energies by 0.00 meV per spin, where those energies span 0.19 meV per spin. One of the orders lies 0.19 meV per spin below the calculated order.", "All of one atom's couplings add up to: Co −0.16 meV.", "Cooled in UppASD, the model ends in a spiral or canted state, 0.19 meV per spin below this order. In that state the Co–Co pairs at 6.19 Å that are parallel in this order have a mean cosine of −1.00, and the Co–Co pairs at 6.87 Å that are parallel in this order have a mean cosine of −1.00.", "In a classical Monte Carlo (UppASD) the cooled state orders at 0.34 K, against 0.80 K in mean field. Since that state isn't the collinear order that was calculated, neither of its temperatures is given as a value. In one direction its order has next to no stiffness, since its layers or chains are hardly coupled or since couplings cancel, and a lone layer or chain of such spins never quite orders. So the Monte Carlo's figure is only an estimate: the temperature at which the order spreads across the finite sample that was simulated, or across one of its layers. Whether and where the real crystal orders would depend on its anisotropy and on quantum fluctuations, which are left out.", "The remaining notes are on the crystal's structure and ground state.", "The magnetic order is undecided, since the lowest states are too close to rank with confidence."]}, "run_times": {"this_property": ["r²SCAN+rVV10 single point, 14 runs (134 atoms, spin-polarised): from 20 s to 96 s (both of those: 12 k-points) on 16 vCPUs, summing to 14 min.", "UppASD, classical Heisenberg Monte Carlo temperature scan with the model's ground state (1 spin and 3 couplings per cell, supercells of some thousands of spins): 41 s on 16 vCPUs (AMD EPYC).", "Together these used 4.0 vCPU-hours."]}}